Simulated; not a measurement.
{"formula": "AgCu2AsS4", "space_group": "I-42m", "property": "point defect", "of": {"defect": "Cu on As's site"}, "method": {"name": "r²SCAN supercell at one k-point, searched from several starting structures in PBEsol, corrected for its size, and set against HSE06's band edges", "program": "VASP 6.6.1, with our DFT code for the band edges and the permittivity, and pydefect 0.10.1 for the correction", "known_error": "This sort of defect wasn't checked systematically, but donors' levels deeper than 0.1 eV were 0.4 eV from measured ones on average, and anion vacancies' 0.6 eV; formation energies were 0.5 eV off for Schottky and Frenkel pairs, nearly all in halides, and a like calculation of neutral oxygen vacancies was 0.8 eV off."}, "notes": ["Charges from +2 to −4 were calculated, in a supercell of 48 atoms whose images lie 10.1 Å apart. There, at one mean-value k-point, away from Γ, VASP relaxed 23 defect structures with PBEsol, and then, with r²SCAN, the best at each charge that the defect held. A relaxation stops, often at its first step in the second functional, once it is predicted to gain under 4 meV more in the first or 8 meV in the second, and that gain is counted. One that runs out of steps may have up to 50 meV left. The size correction (after Kumagai and Oba) uses a static permittivity of 12.1 to 13.4 by axis, from our DFT code's perturbation theory with r²SCAN. That functional gives this crystal a direct gap of only 0.41 eV, so the permittivity is a rough one, from a coarse k-mesh that avoids the points of high symmetry.", "The remaining notes are on the crystal's structure and ground state.", "r²SCAN puts Cu's and Ag's filled d levels too high, so such a compound's gap is typically 0.6 to 1.1 eV too narrow, and can close."], "caution": "Some of these results are doubtful; see the notes after them.", "values": {"host_band_gap_eV": 1.2, "stable_charges": null, "transition_levels": [{"charges": "0/-1", "above_valence_band_eV": null, "below_conduction_band_eV": null}, {"charges": "-1/-2", "above_valence_band_eV": null, "below_conduction_band_eV": null}], "formation_energy_with_fermi_level_at_valence_band_top_eV": {"0": null, "-1": null, "-2": null, "-3": 4.17, "-4": 5.95}, "formation_energy_with_fermi_level_in_mid_gap_eV": null, "growth_for_these_energies": {"favours_the_defect": "most", "chemical_potentials_from_elements_at_0_K_eV": {"Cu": -0.66, "As": -0.51}, "in_equilibrium_with": ["the phases into which the crystal would decompose, in its place", "solid AgS₂ (structure by analogy)", "solid Ag₇AsS₆ from the Materials Project", "solid Ag₃AsS₄ from the Materials Project", "solid Cu₉As₄S₁₂ (structure by analogy)"]}, "unpaired_electrons": {"0": null, "-1": 1, "-2": null}}, "structure": {"cell": {"a": 5.53, "c": 10.172}, "sites": [["Ag", "2a", 0, 0, 0], ["Cu", "4d", 0, 0.5, 0.25], ["As", "2b", 0, 0, 0.5], ["S", "8i", 0.2265, 0.2265, 0.3661]], "relaxed_in": "r²SCAN", "starting_structure": "a calculated one from the Alexandria database"}, "ground_state": {"method": "r²SCAN", "program": "our DFT code", "energy_above_hull_meV_per_atom": 21, "magnetic_order": "none"}, "notes_on_the_results": {"notes": ["Aligned by the mean electrostatic potential, HSE06's valence-band top lies 0.59 eV below r²SCAN's, and its conduction-band bottom 0.19 eV above r²SCAN's, whose gap is 0.42 eV with the supercell's settings. Unless it is said below, a deep level stays put while those edges move, so its depth changes by that edge's shift.", "It isn't clear whether one of its orbitals shifts with a band edge from r²SCAN to HSE06, which leaves its donor level unsettled.", "At a charge of −2, with two unpaired electrons and 30% of the atoms' spin on one Cu and one S, it has 4 S at 2.23 to 2.25 Å, where As had 4 S at 2.23 Å. At a charge of −1, with one unpaired electron and 33% of the atoms' spin on one Cu and one S, it has 4 S at 2.23 to 2.25 Å, where As had 4 S at 2.23 Å. At a charge of 0, it has 4 S at 2.23 Å, where As had 4 S at 2.23 Å. At a charge of +1, with one unpaired electron and 40% of the atoms' spin on one Cu and two S, it has 4 S at 2.23 Å, where As had 4 S at 2.23 Å.", "These energies put the crystal 21 meV per atom above its competing phases of other formulas, which is within the functional's error, so it is taken as level with them, which narrows the chemical potentials' range or fixes them.", "Where Cu has a partly filled d or f shell, its levels are less sure, since r²SCAN misplaces such a shell. The spin isn't settled, since with no unpaired electrons the charge of −2 lies only about 0.09 eV higher than with two.", "This method gives each carrier all of its band edge's move from r²SCAN to HSE06, or none of it, though a carrier may really take a part. Carriers that several atoms near the defect share are given none, which may leave the calculated state too low at a charge of +2, +1, 0, −1, −2 and −3. Carriers in a wide orbital are given all of it, which raises the calculated state by 1.2 eV at a charge of +2, and may be too much. So the energy at a charge of +2, +1, 0, −1 or −2 turns on that, and isn't settled. That leaves the list of stable charges, the formation energy in mid-gap and the levels (+1/0), (0/−1) and (−1/−2) unsettled.", "The energy at a charge of +1 turns on whether one of its orbitals shifts with a band edge from r²SCAN to HSE06, so neither that nor its levels are settled. Whether a charge more positive than 0 is stable isn't known, since that turns on an energy that this method can't give.", "At a charge of −3 and −4, where it isn't stable, the last carriers may be the band's own, which only so small a cell holds near the defect. The size correction reaches 2.2 eV, so the energy at a charge of −4 is less sure. Each charge's spin was chosen at a k-point that splits degenerate levels, and in PBEsol unless another came close there, so a higher one may be the true one. Only the nearest neighbours are listed, so longer bonds may be left out.", "With two or more holes, this defect may have a lower structure than the search found, since the atoms around it can then bond or move in more ways than were tried. So the values that this is likeliest to change aren't given, and the others are for the structures that were found."]}, "run_times": {"this_property": ["Our DFT code, r²SCAN single point (8 atoms, 75 k-points): 4 s on 4 vCPUs (AMD EPYC 9R45).", "Our DFT code, HSE06 single point with band energies (8 atoms, 5×5×5 k-mesh, bands at 1 k-point): 59 s on 16 vCPUs (AMD EPYC).", "Our DFT code, r²SCAN single point with band energies (8 atoms, 147 k-points, bands at 4 k-points): 10 s on 4 vCPUs (AMD EPYC).", "Our DFT code, r²SCAN DFPT permittivity and Born charges with their ground state (8 atoms, 75 k-points): 13 min on 4 vCPUs (Intel Xeon Platinum 8488C).", "Our DFT code, r²SCAN DFPT Γ-point phonons with their ground state (8 atoms, 75 k-points): 22 min on 4 vCPUs (Intel Xeon 6975P-C).", "pydefect, finite-size charge corrections, 28 runs: 2 to 3 s each on 4 vCPUs, summing to 61 s.", "Its runs, timed or not, include those on the perfect crystal, and any on an element, but not those behind its hull of competing phases."]}}